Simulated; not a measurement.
{"formula": "Sc3NiPd2Sn3", "space_group": "P-62m", "property": "electric field gradients and quadrupole couplings", "method": {"name": "r²SCAN", "program": "our DFT code", "known_error": "In our tests on 74 crystals, 83 quadrupole couplings of various elements lay typically 10% from the measured ones, and within 25% four times in five, though small ones can be far off."}, "notes": ["The gradients are for atoms at rest. Vzz is the tensor's principal value of largest size. A coupling is the size of eQVzz/h, for the isotope's tabulated quadrupole moment Q (Stone, IAEA, INDC(NDS)-0833, 2021).", "Spin–orbit coupling is left out, which can move the gradients at and beside Sn. In our tests it moved some heavy elements' by next to nothing, and Bi's in Bi₂Se₃ by over half.", "The gradient at Pd is what is left of large parts that cancel. In our repeats of gradients over 0.3 × 10²¹ V/m² that passed our other checks, our DFT code's and VASP's sizes differed by over a quarter at 3 of 36 sites of Pd and 12 of 55 of Pt.", "The gradient at Ni is less sure than the known error says. In our repeats of gradients over 0.3 × 10²¹ V/m² that passed our other checks, our DFT code's and VASP's sizes differed by over a quarter at 17 of 48 sites of Ni and 12 of 44 of Ir, against 4% of all others."], "caution": "Some of these results are doubtful; see the notes after them.", "structure": {"cell": {"a": 7.412, "c": 3.536}, "sites": [["Sc", "3f", 0.3911, 0, 0], ["Ni", "1a", 0, 0, 0], ["Pd", "2d", "1/3", "2/3", 0.5], ["Sn", "3g", 0.7374, 0, 0.5]], "relaxed_in": "r²SCAN", "starting_structure": "a calculated one from the Open Quantum Materials Database"}, "values": {"sites": {"Sc": {"Vzz_1e21_V_per_m2": -1.28, "asymmetry": 0.55, "Vzz_axis": "at right angles to c", "isotope": "45Sc", "quadrupole_coupling_size_MHz": 6.83, "highest_NQR_line_MHz": 1.42}, "Ni": {"Vzz_1e21_V_per_m2": 3.25, "asymmetry": 0.0, "isotope": "61Ni", "quadrupole_coupling_size_MHz": 12.7, "highest_NQR_line_MHz": 6.37}, "Pd": {"Vzz_1e21_V_per_m2": 6.15, "asymmetry": 0.0, "isotope": "105Pd", "quadrupole_coupling_size_MHz": 98.2, "highest_NQR_line_MHz": 29.5}, "Sn": {"Vzz_1e21_V_per_m2": -8.82, "asymmetry": 0.8}}}, "ground_state": {"method": "r²SCAN", "program": "our DFT code", "energy_above_hull_meV_per_atom": 0, "magnetic_order": "none"}, "notes_on_the_results": {"notes": ["At Ni, Pd and Sn, a coarser mesh of k-points may change the gradient by up to a quarter, or by 0.04 × 10²¹ V/m² where it is small.", "Where the asymmetry is near 1, Vzz's sign and axis say little."]}, "run_times": {"this_property": ["Our DFT code, r²SCAN single point with electric field gradients (9 atoms, 2,783 k-points): 26 s on 16 vCPUs (AMD EPYC).", "Our DFT code, r²SCAN single point with electric field gradients (9 atoms, 1,458 k-points): 57 s on 4 vCPUs (AMD EPYC).", "Together these used 11 vCPU-minutes."]}}